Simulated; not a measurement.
{"formula": "MnSnO(PO4)", "space_group": "P-1", "property": "band gap", "method": {"name": "HSE06, without phonons or spin–orbit coupling, but for the values that name the coupling", "program": "dft", "known_error": "In our tests on eight chalcogenides of divalent manganese, HSE06 missed the measured gap by 0.3 eV on average, and was about 1 eV too narrow in the one oxide."}, "notes": ["Whether the gap is direct is judged in the zone of the magnetic cell, which is twice as large as the crystal's primitive cell and folds its bands.", "That is with the moments along c, and is only an estimate, since a magnet's band edges may be other states in the two methods.", "The remaining notes are on the crystal's structure and ground state.", "r²SCAN+U can choose the wrong magnetic order, or give one to a crystal that really has none."], "values": {"band_gap_eV": 2.33, "gap_type": "indirect", "least_direct_gap_eV": 2.43, "band_gap_with_spin_orbit_eV": 2.33, "sizes_of_the_largest_moments_within_atomic_spheres_μB": {"Mn": 4.22}}, "structure": {"cell": {"a": 5.248, "b": 6.229, "c": 6.494, "alpha": 104.55, "beta": 110.14, "gamma": 97.89}, "sites": [["Mn", "2i", 0.1648, 0.1134, 0.2923], ["Sn", "2i", 0.4167, 0.7231, 0.9727], ["P", "2i", 0.1729, 0.6658, 0.3869], ["O", "2i", 0.0451, 0.4196, 0.2131], ["O", "2i", 0.0601, 0.2295, 0.5838], ["O", "2i", 0.2485, 0.0152, 0.9561], ["O", "2i", 0.335, 0.8091, 0.2846], ["O", "2i", 0.3975, 0.6726, 0.6189]], "relaxed_in": "r²SCAN+U (U = 1.7 eV on Mn)", "starting_structure": "a calculated one from the Open Quantum Materials Database"}, "ground_state": {"method": "r²SCAN+U", "program": "dft", "energy_above_hull_meV_per_atom": 56, "band_gap_eV": 1.48, "band_gap_with_spin_orbit_eV": 1.49, "magnetic_order": "antiferromagnetic"}, "notes_on_the_results": {"notes": ["Spin–orbit coupling doesn't change the gap in r²SCAN+U on this structure, and so is taken not to change HSE06's."]}, "run_times": {"this_property": ["HSE06 single point with band energies (32 atoms, 18 k-points, bands at 8 k-points, spin-polarised): 59 s on 16 vCPUs (AMD EPYC)."]}}